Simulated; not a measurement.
{"material": "amorphous SiO₂/largely crystalline HfO₂ with an oxide layer of 50% La and 50% Mg", "family": "dipole layers between amorphous silica and largely crystalline hafnia", "design": {"dopant": "La", "codopant": "Mg", "share": 50}, "added_cations_1e14_per_cm2": {"La": 3.63, "Mg": 3.63}, "method": "Learned potentials made this structure. NEP89 quenched the two films, and PET-MAD relaxed them, and then, with every mass set to 25 u, melted the middle of the stack at 5000 K, held it at 3200 K for 4.5 ps, cooled it to 1400 K in 9 ps and then to 100 K, and relaxed it. r²SCAN at 500 eV (PAW, Γ point, dipole correction) then relaxed it for up to 12 steps, towards 0.12 eV/Å. Atoms tagged 0 stayed where the potentials put them, and those tagged 2 moved as one body. The undoped stacks' and crystalline oxides' values were calculated beforehand in the DFT code, with the same PAW files. A threshold shift is the vacuum step of a blank, which is the same stack with a layer of HfO₂, less this stack's.", "check_against_measurements": "This method missed its check: for six elements, differences between mean shifts were 0.32 V off, where 0.25 was allowed and predicting no change gives 0.44. That supports a large change's direction, and not its size. The other quantities are unchecked.", "limits": "There is no silicon channel, gate metal or fixed charge, and the layer was put at the interface by hand. The potentials have no explicit long-range electrostatics. PET-MAD's energies favour large dipoles more than r²SCAN's do, so it probably exaggerates differences between layers. The slab's free faces can set its gap. The melt's height is fixed by an assumed volume for each oxide, which the added thickness mostly repeats.", "note": "This is one small glass. Its step scatters from glass to glass by 0.6 to 1.2 V, depending on the layer, so only the mean of many is a prediction. A state's shares are as the DFT code divides it among the atoms, and another division would give other shares.", "zero_of_the_shifts": "The blank only adds HfO₂ to HfO₂, which should shift nothing, yet its vacuum step lies 0.26 ± 0.05 V from that of the stack with no layer, for an unknown cause. So the zero of these shifts is unsure by about that much, and those from the blank were mostly more negative than the measured ones.", "threshold_shift_of_all_cells_V": {"mean": -0.512, "standard_error": 0.077, "cells": 128, "mean_from_the_stack_with_no_layer": -0.247}, "r2SCAN": {"vacuum_step_hafnia_less_silica_eV": -0.708, "slab_gap_eV": 4.521, "highest_filled_state_shares": {"Si": 0.0, "O": 0.95, "Hf": 0.04, "Mg": 0.0, "La": 0.01}, "lowest_empty_state_shares": {"Si": 0.01, "O": 0.41, "Hf": 0.57, "Mg": 0.0, "La": 0.01}, "threshold_shift_V": -0.918, "largest_force_left_eV_per_angstrom": 0.082, "dopants": {"La": {"effective_coordination_number": 5.23, "oxygen_bond_angstrom": 2.448, "share_of_its_oxygens_on_Si": 0.38, "share_of_its_oxygens_on_Hf": 0.71}, "Mg": {"effective_coordination_number": 4.41, "oxygen_bond_angstrom": 2.044, "share_of_its_oxygens_on_Si": 0.41, "share_of_its_oxygens_on_Hf": 0.76}}, "Si_O_Si_bridges": 42, "oxygens_on_one_Si": 12, "O_O_bonds": 0}, "structure_from_the_learned_potentials": {"cell_angstrom": [10.5, 10.5, 29.0], "elements": "Si Si O O Si O O Si O Si Si Si O O O O Si Si O O O O Si O O O O O Si O Si O O O O O Si O Si O Si O O O O O O O O O Si O Si Si Si Si O Si O O O O O Si Si O O O O O O Si O O O O O O Hf O O O O O Hf O O Hf O Hf O O Hf O O O Hf Hf O Hf Hf O O Hf O O O O Hf Hf O Hf Hf Hf O O O O Hf O O O O O O O Hf O Hf Hf O O Hf O O O O Hf Hf Hf O Hf O O O O O O O O Mg Mg La O O La Mg O La O Mg La", "tags": "100111101110010111010010101001011010100111000111111010001110000100111010112212212112222221111121121222211212222121211112221111112122212121211122111111111111111111", "positions_angstrom": [[8.384, 2.349, 11.393], [10.06, 7.42, 6.505], [2.42, 7.739, 7.643], [3.848, 8.269, 9.989], [2.172, 8.508, 13.75], [0.556, 3.451, 9.653], [6.208, 5.623, 10.284], [6.4, 3.985, 7.051], [6.094, 0.227, 11.098], [2.798, 1.707, 12.113], [9.201, 9.503, 16.446], [7.18, 6.887, 6.199], [9.618, 8.591, 7.557], [2.28, 1.147, 13.508], [2.889, 2.609, 8.568], [0.59, 9.75, 10.44], [0.59, 3.521, 11.272], [7.565, 4.934, 9.742], [6.654, 5.325, 6.109], [0.135, 5.0, 11.783], [2.307, 5.9, 5.848], [6.117, 7.909, 5.468], [4.94, 5.084, 11.187], [0.992, 3.598, 7.042], [4.238, 4.027, 10.187], [8.722, 7.001, 5.639], [10.357, 7.524, 11.569], [6.251, 1.048, 8.615], [8.091, 9.01, 7.922], [3.866, 2.944, 15.545], [3.432, 8.661, 8.494], [2.46, 0.896, 10.745], [2.047, 3.152, 11.832], [0.709, 1.144, 8.489], [7.854, 3.81, 10.921], [4.889, 4.062, 7.621], [9.493, 6.167, 11.483], [2.571, 5.163, 8.322], [4.986, 8.916, 6.093], [2.978, 8.491, 12.363], [1.619, 0.188, 9.545], [8.944, 9.647, 12.26], [0.806, 8.001, 5.601], [0.138, 6.085, 7.266], [6.625, 2.439, 6.47], [5.813, 0.147, 13.723], [8.304, 1.319, 10.188], [8.468, 6.061, 12.747], [9.92, 2.498, 11.887], [8.808, 5.955, 10.009], [4.183, 7.817, 11.521], [2.778, 10.134, 8.486], [10.396, 9.142, 11.822], [1.266, 2.675, 8.376], [3.678, 4.028, 8.688], [6.469, 0.862, 6.991], [5.367, 4.484, 12.62], [5.84, 1.096, 12.446], [7.262, 2.046, 12.576], [7.447, 4.266, 8.251], [7.717, 10.283, 6.934], [4.834, 8.659, 7.699], [3.55, 8.438, 5.407], [7.062, 0.344, 9.828], [1.484, 5.181, 7.096], [7.299, 7.582, 7.684], [3.142, 9.065, 14.928], [7.732, 9.436, 9.427], [5.517, 8.585, 16.205], [5.354, 0.035, 6.066], [5.622, 8.042, 12.181], [2.321, 7.546, 6.029], [2.984, 9.778, 17.753], [4.814, 4.481, 19.102], [3.674, 4.46, 23.542], [6.119, 7.954, 23.59], [7.746, 1.047, 19.881], [6.439, 6.202, 21.778], [7.556, 0.954, 22.058], [2.141, 2.672, 17.956], [3.718, 6.199, 21.582], [0.698, 4.637, 16.619], [2.622, 7.938, 19.968], [8.973, 9.702, 21.581], [7.557, 4.453, 22.064], [8.927, 7.954, 23.539], [3.673, 0.955, 23.533], [2.308, 7.951, 22.06], [6.114, 0.95, 23.583], [3.937, 6.295, 19.399], [8.012, 9.712, 17.632], [0.8, 9.364, 13.265], [6.503, 8.057, 18.09], [8.304, 2.582, 17.638], [8.921, 0.956, 23.534], [6.659, 1.317, 16.101], [3.888, 7.343, 16.099], [10.221, 6.202, 23.167], [10.385, 6.852, 18.66], [2.308, 4.453, 22.064], [4.972, 9.7, 23.162], [6.438, 2.704, 21.776], [1.193, 9.703, 21.78], [8.734, 6.089, 19.434], [10.194, 4.353, 19.365], [6.118, 4.449, 23.593], [10.366, 2.634, 14.99], [8.966, 2.707, 21.582], [4.97, 6.201, 23.169], [2.304, 0.954, 22.062], [3.717, 2.71, 21.583], [1.11, 5.395, 18.379], [7.559, 7.952, 22.063], [1.42, 0.532, 18.003], [1.189, 6.202, 21.773], [5.192, 7.863, 19.713], [2.429, 4.651, 19.885], [7.917, 7.992, 19.826], [9.157, 2.691, 19.526], [8.925, 4.46, 23.54], [3.721, 9.7, 21.577], [1.188, 2.703, 21.772], [5.078, 2.091, 18.287], [5.608, 9.964, 18.574], [10.356, 1.068, 19.254], [4.662, 5.823, 15.201], [1.827, 3.052, 15.84], [8.833, 8.233, 15.526], [10.22, 9.702, 23.169], [3.575, 2.867, 19.376], [0.869, 7.95, 23.589], [0.864, 0.954, 23.591], [4.97, 2.703, 23.168], [2.714, 6.459, 17.666], [0.868, 4.45, 23.59], [7.637, 3.939, 14.968], [3.677, 7.953, 23.532], [8.468, 2.276, 15.656], [10.219, 2.703, 23.166], [3.858, 9.502, 19.529], [2.755, 0.876, 19.854], [6.721, 1.013, 18.091], [6.444, 9.701, 21.77], [8.967, 6.204, 21.581], [4.438, 1.902, 12.268], [7.74, 4.329, 19.964], [9.224, 0.294, 15.39], [1.968, 4.361, 14.301], [3.848, 6.218, 11.483], [1.79, 7.103, 14.44], [7.218, 4.521, 13.159], [0.543, 0.698, 14.428], [4.273, 0.524, 15.614], [5.102, 6.596, 17.648], [0.031, 9.628, 17.389], [7.276, 8.71, 13.644], [9.064, 9.83, 19.525], [1.688, 0.996, 16.063], [5.991, 4.548, 17.025], [7.576, 6.264, 17.813], [3.922, 4.396, 14.088], [0.139, 5.57, 14.554]]}, "structure_after_r2SCAN": {"cell_angstrom": [10.5, 10.5, 29.0], "elements": "Si Si O O Si O O Si O Si Si Si O O O O Si Si O O O O Si O O O O O Si O Si O O O O O Si O Si O Si O O O O O O O O O Si O Si Si Si Si O Si O O O O O Si Si O O O O O O Si O O O O O O Hf O O O O O Hf O O Hf O Hf O O Hf O O O Hf Hf O Hf Hf O O Hf O O O O Hf Hf O Hf Hf Hf O O O O Hf O O O O O O O Hf O Hf Hf O O Hf O O O O Hf Hf Hf O Hf O O O O O O O O Mg Mg La O O La Mg O La O Mg La", "tags": "100111101110010111010010101001011010100111000111111010001110000100111010112212212112222221111121121222211212222121211112221111112122212121211122111111111111111111", "positions_angstrom": [[8.401, 2.448, 11.338], [10.06, 7.42, 6.505], [2.42, 7.739, 7.643], [3.886, 8.218, 9.944], [2.2, 8.792, 13.625], [0.529, 3.491, 9.599], [6.195, 5.714, 10.204], [6.4, 3.985, 7.051], [6.141, 0.269, 11.071], [2.831, 1.851, 11.98], [9.27, 9.735, 16.188], [7.18, 6.887, 6.199], [9.618, 8.591, 7.557], [2.309, 1.329, 13.381], [2.889, 2.609, 8.568], [0.57, 9.792, 10.376], [0.583, 3.63, 11.212], [7.568, 5.025, 9.694], [6.654, 5.325, 6.109], [0.096, 5.112, 11.646], [2.307, 5.9, 5.848], [6.117, 7.909, 5.468], [4.947, 5.151, 11.118], [0.992, 3.598, 7.042], [4.26, 4.059, 10.162], [8.722, 7.001, 5.639], [10.4, 7.628, 11.545], [6.251, 1.048, 8.615], [8.091, 9.01, 7.922], [3.734, 3.262, 15.219], [3.432, 8.661, 8.494], [2.443, 0.965, 10.688], [2.073, 3.295, 11.711], [0.709, 1.144, 8.489], [7.89, 3.936, 10.899], [4.889, 4.062, 7.621], [9.496, 6.307, 11.369], [2.571, 5.163, 8.322], [4.986, 8.916, 6.093], [2.879, 8.56, 12.196], [1.618, 0.206, 9.521], [8.907, 9.764, 12.166], [0.806, 8.001, 5.601], [0.138, 6.085, 7.266], [6.625, 2.439, 6.47], [5.729, 0.306, 13.628], [8.31, 1.435, 10.117], [8.48, 6.258, 12.636], [9.942, 2.579, 11.826], [8.786, 6.09, 9.908], [4.132, 7.834, 11.495], [2.778, 10.134, 8.486], [10.35, 9.256, 11.761], [1.266, 2.675, 8.376], [3.678, 4.028, 8.688], [6.469, 0.862, 6.991], [5.401, 4.556, 12.528], [5.843, 1.218, 12.347], [7.284, 2.128, 12.514], [7.447, 4.266, 8.251], [7.717, 10.283, 6.934], [4.834, 8.659, 7.699], [3.55, 8.438, 5.407], [7.115, 0.386, 9.813], [1.484, 5.181, 7.096], [7.299, 7.582, 7.684], [3.274, 9.402, 14.656], [7.775, 9.469, 9.422], [5.729, 8.705, 15.75], [5.354, 0.035, 6.066], [5.541, 8.075, 12.184], [2.321, 7.546, 6.029], [2.97, 10.108, 17.411], [4.823, 4.8, 18.769], [3.679, 4.797, 23.167], [6.124, 8.291, 23.214], [7.734, 1.363, 19.512], [6.444, 6.539, 21.402], [7.561, 1.291, 21.682], [2.127, 3.038, 17.634], [3.723, 6.536, 21.206], [0.529, 4.912, 16.348], [2.628, 8.266, 19.581], [8.978, 10.039, 21.206], [7.562, 4.79, 21.688], [8.932, 8.291, 23.163], [3.678, 1.292, 23.158], [2.312, 8.288, 21.684], [6.119, 1.287, 23.207], [3.946, 6.619, 19.056], [7.998, 9.973, 17.268], [0.793, 9.568, 13.157], [6.534, 8.351, 17.741], [8.334, 2.84, 17.274], [8.926, 1.293, 23.159], [6.631, 1.638, 15.755], [3.904, 7.605, 15.776], [10.226, 6.539, 22.791], [10.399, 7.152, 18.277], [2.313, 4.79, 21.688], [4.977, 10.037, 22.786], [6.443, 3.041, 21.4], [1.198, 10.04, 21.404], [8.751, 6.407, 19.067], [10.203, 4.68, 19.09], [6.123, 4.786, 23.218], [10.317, 2.869, 14.647], [8.971, 3.044, 21.206], [4.975, 6.538, 22.794], [2.309, 1.291, 21.687], [3.722, 3.047, 21.208], [1.112, 5.681, 18.062], [7.564, 8.289, 21.688], [1.415, 0.874, 17.744], [1.194, 6.538, 21.397], [5.208, 8.205, 19.374], [2.446, 4.98, 19.545], [7.933, 8.304, 19.451], [9.139, 3.031, 19.167], [8.93, 4.797, 23.164], [3.726, 10.037, 21.202], [1.192, 3.04, 21.397], [5.085, 2.41, 17.914], [5.562, 10.257, 18.075], [10.367, 1.435, 18.972], [4.657, 6.073, 14.901], [1.687, 3.393, 15.515], [9.067, 8.39, 15.313], [10.225, 10.038, 22.793], [3.586, 3.202, 19.021], [0.874, 8.287, 23.214], [0.868, 1.291, 23.216], [4.974, 3.04, 22.793], [2.717, 6.699, 17.308], [0.873, 4.787, 23.214], [7.646, 4.271, 14.798], [3.682, 8.29, 23.156], [8.437, 2.522, 15.309], [10.224, 3.04, 22.791], [3.874, 9.814, 19.161], [2.771, 1.21, 19.496], [6.722, 1.307, 17.731], [6.448, 10.038, 21.394], [8.972, 6.541, 21.206], [4.466, 2.03, 12.074], [7.726, 4.656, 19.57], [9.225, 0.5, 15.122], [1.821, 4.762, 14.058], [3.805, 6.225, 11.494], [1.889, 7.451, 14.475], [7.221, 4.803, 13.018], [0.498, 0.951, 14.176], [4.184, 0.935, 15.418], [5.094, 6.927, 17.335], [0.008, 9.931, 17.235], [7.141, 8.866, 13.662], [9.121, 10.154, 19.154], [1.581, 1.321, 15.824], [6.008, 4.842, 16.692], [7.597, 6.561, 17.432], [3.782, 4.722, 13.815], [0.02, 6.097, 14.441]]}, "run_times": ["melt and quench of 2 cells with the learned potential PET-MAD, 64 runs (162 atoms): 2,331 to 4,431 s each on 4 vCPUs (AMD EPYC, Intel Xeon).", "r²SCAN relaxation, 128 runs (162 atoms): 132 to 919 s each on 16 vCPUs (AMD EPYC, Intel Xeon).", "HSE06 single point, 4 runs (162 atoms): 407 to 680 s each on 16 vCPUs (AMD EPYC, Intel Xeon)."]}